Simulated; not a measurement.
{"material": "amorphous SiO₂/largely crystalline HfO₂ with an oxide layer of 50% Sc and 50% Te", "family": "dipole layers between amorphous silica and largely crystalline hafnia", "design": {"dopant": "Sc", "codopant": "Te", "share": 50}, "added_cations_1e14_per_cm2": {"Sc": 3.63, "Te": 3.63}, "method": "Learned potentials made this structure. NEP89 quenched the two films, and PET-MAD relaxed them, and then, with every mass set to 25 u, melted the middle of the stack at 5000 K, held it at 3200 K for 4.5 ps, cooled it to 1400 K in 9 ps and then to 100 K, and relaxed it. r²SCAN at 500 eV (PAW, Γ point, dipole correction) then relaxed it for up to 12 steps, towards 0.12 eV/Å. Atoms tagged 0 stayed where the potentials put them, and those tagged 2 moved as one body. The undoped stacks' and crystalline oxides' values were calculated beforehand in the DFT code, with the same PAW files. A threshold shift is the vacuum step of a blank, which is the same stack with a layer of HfO₂, less this stack's.", "check_against_measurements": "This method missed its check: for six elements, differences between mean shifts were 0.32 V off, where 0.25 was allowed and predicting no change gives 0.44. That supports a large change's direction, and not its size. The other quantities are unchecked. Measured with Sc alone, in other stacks: −0.05 V for a whole film of its oxide, with fixed charge taken out (Adachi et al., ECS Transactions 11(4), 157, 2007). No measured shift was compared for Te.", "limits": "There is no silicon channel, gate metal or fixed charge, and the layer was put at the interface by hand. The potentials have no explicit long-range electrostatics. PET-MAD's energies favour large dipoles more than r²SCAN's do, so it probably exaggerates differences between layers. The slab's free faces can set its gap. The melt's height is fixed by an assumed volume for each oxide, which the added thickness mostly repeats.", "note": "This is one small glass. Its step scatters from glass to glass by 0.6 to 1.2 V, depending on the layer, so only the mean of many is a prediction. A state's shares are as the DFT code divides it among the atoms, and another division would give other shares.", "zero_of_the_shifts": "The blank only adds HfO₂ to HfO₂, which should shift nothing, yet its vacuum step lies 0.26 ± 0.05 V from that of the stack with no layer, for an unknown cause. So the zero of these shifts is unsure by about that much, and those from the blank were mostly more negative than the measured ones.", "threshold_shift_of_all_cells_V": {"mean": -0.511, "standard_error": 0.065, "cells": 126, "mean_from_the_stack_with_no_layer": -0.248}, "r2SCAN": {"vacuum_step_hafnia_less_silica_eV": -0.732, "slab_gap_eV": 2.839, "highest_filled_state_shares": {"Si": 0.0, "O": 0.76, "Hf": 0.05, "Sc": 0.0, "Te": 0.19}, "lowest_empty_state_shares": {"Si": 0.03, "O": 0.44, "Hf": 0.0, "Sc": 0.02, "Te": 0.5}, "threshold_shift_V": -1.134, "largest_force_left_eV_per_angstrom": 0.253, "dopants": {"Sc": {"effective_coordination_number": 4.64, "oxygen_bond_angstrom": 2.039, "share_of_its_oxygens_on_Si": 0.53, "share_of_its_oxygens_on_Hf": 0.47}, "Te": {"effective_coordination_number": 3.56, "oxygen_bond_angstrom": 1.94, "share_of_its_oxygens_on_Si": 0.27, "share_of_its_oxygens_on_Hf": 0.53}}, "Si_O_Si_bridges": 41, "oxygens_on_one_Si": 14, "O_O_bonds": 0}, "structure_from_the_learned_potentials": {"cell_angstrom": [10.5, 10.5, 29.0], "elements": "Si O O O O Si O Si O O O O O O O O Si O O O O Si Si O Si Si Si Si O O O O O O O O O Si O O O Si Si O O O Si O Si Si Si Si O O Si O O O O O O O Si Si O O Si Si O Si O O O O O O O Hf O O O O O O Hf Hf Hf Hf Hf Hf Hf O O Hf Hf Hf Hf Hf Hf Hf Hf Hf Hf O O O O O Hf O O O Hf O O Hf O O O O O O O O O O O O O Hf O O Hf O O O O O Hf O O O O O O O O O Sc O O O Sc O O O Te Te Sc Sc Te O Te O O O", "tags": "0000011001100101111111111000100010000001101111100111010010010100111111102211121211121211122221211111122122122111212211122212221222112222111221121111111111111111111111", "positions_angstrom": [[9.438, 1.567, 7.2], [3.667, 6.087, 7.359], [10.252, 8.343, 5.579], [7.912, 2.169, 7.353], [0.241, 3.894, 8.481], [10.074, 7.554, 12.557], [9.97, 2.184, 11.248], [0.986, 3.529, 7.108], [6.335, 0.138, 7.114], [6.579, 5.477, 11.261], [5.336, 0.235, 11.127], [3.45, 8.221, 8.882], [4.907, 9.695, 5.222], [2.344, 1.235, 11.935], [9.073, 8.654, 8.079], [10.079, 4.412, 14.202], [8.684, 5.094, 13.715], [6.667, 2.675, 11.23], [0.12, 4.938, 10.884], [4.441, 2.35, 13.375], [3.082, 9.272, 11.506], [6.22, 6.879, 10.514], [8.998, 1.597, 15.019], [1.043, 6.85, 12.818], [9.843, 4.785, 9.498], [6.342, 1.71, 7.469], [2.511, 9.424, 8.292], [1.383, 8.343, 5.783], [10.012, 8.76, 13.689], [2.467, 2.821, 7.23], [5.47, 8.047, 7.163], [5.261, 2.635, 6.653], [8.397, 4.104, 12.445], [9.355, 0.16, 6.419], [1.267, 4.969, 6.433], [10.402, 2.577, 6.344], [9.43, 6.233, 8.819], [3.481, 10.419, 5.634], [10.253, 1.352, 8.594], [2.096, 10.46, 9.44], [5.329, 6.396, 9.267], [2.72, 5.62, 6.113], [3.322, 2.538, 12.264], [8.362, 4.101, 9.786], [5.859, 1.751, 9.007], [5.399, 7.982, 11.363], [1.323, 0.946, 15.352], [7.583, 8.795, 5.834], [6.082, 9.27, 6.299], [5.465, 1.794, 10.56], [4.696, 9.376, 11.824], [9.02, 7.652, 9.441], [2.229, 6.995, 5.349], [0.431, 10.184, 11.228], [9.071, 9.065, 6.49], [2.196, 9.582, 5.064], [0.65, 10.023, 15.82], [1.453, 8.596, 7.389], [3.56, 4.339, 5.446], [7.486, 7.688, 9.923], [3.37, 10.364, 7.274], [9.813, 7.901, 10.92], [4.518, 7.212, 8.172], [3.714, 2.834, 6.133], [8.694, 10.464, 15.273], [8.917, 6.532, 13.006], [9.844, 9.245, 15.257], [7.452, 4.089, 11.132], [0.085, 1.599, 14.378], [2.056, 10.434, 11.066], [4.103, 2.628, 10.804], [3.457, 1.497, 5.203], [0.207, 9.917, 21.91], [3.712, 2.143, 22.118], [2.752, 0.456, 14.83], [3.763, 8.982, 18.282], [0.19, 1.271, 18.424], [7.21, 0.671, 23.498], [5.686, 0.116, 15.606], [7.206, 9.916, 21.911], [1.88, 3.582, 20.239], [5.416, 3.558, 20.251], [2.001, 0.832, 20.085], [5.458, 7.077, 23.929], [7.18, 4.842, 19.852], [3.71, 0.669, 23.497], [8.863, 2.246, 18.499], [7.182, 10.215, 19.776], [3.75, 4.938, 19.796], [1.958, 8.508, 22.394], [8.959, 3.261, 22.414], [8.957, 4.635, 23.883], [1.96, 1.821, 23.934], [9.123, 7.74, 18.414], [5.459, 8.507, 22.394], [0.174, 10.325, 19.858], [2.01, 2.278, 18.581], [4.053, 9.491, 15.193], [5.341, 7.64, 18.484], [5.416, 2.37, 18.309], [3.763, 10.291, 19.788], [7.208, 5.927, 23.508], [3.708, 5.928, 23.508], [5.59, 6.083, 19.834], [8.958, 7.076, 23.929], [5.457, 9.882, 23.861], [5.207, 8.143, 16.389], [1.956, 4.635, 23.883], [5.46, 3.259, 22.415], [5.478, 8.79, 20.23], [7.2, 8.798, 18.216], [1.998, 8.747, 20.222], [0.208, 5.927, 23.507], [3.694, 6.399, 18.284], [3.707, 4.667, 21.929], [0.209, 0.671, 23.497], [9.048, 3.551, 20.226], [7.236, 3.569, 18.365], [6.806, 6.352, 17.353], [0.208, 4.669, 21.927], [5.458, 4.636, 23.882], [7.209, 4.669, 21.928], [0.162, 9.006, 18.397], [0.209, 2.146, 22.118], [8.961, 9.88, 23.862], [1.957, 7.077, 23.927], [7.592, 5.108, 14.88], [3.709, 7.391, 22.112], [0.208, 7.39, 22.11], [8.959, 8.506, 22.394], [3.648, 3.635, 18.339], [7.271, 1.001, 18.08], [1.96, 3.26, 22.414], [8.96, 1.819, 23.936], [7.208, 7.39, 22.111], [7.211, 2.145, 22.119], [9.23, 2.473, 16.374], [1.683, 5.388, 15.478], [0.145, 4.975, 19.748], [5.462, 1.82, 23.936], [1.96, 9.882, 23.862], [0.288, 3.809, 18.099], [8.915, 8.783, 20.226], [3.704, 9.916, 21.909], [2.244, 3.696, 12.591], [8.866, 0.85, 20.069], [7.756, 2.074, 14.178], [2.704, 7.916, 14.951], [0.415, 3.836, 16.074], [4.801, 9.389, 13.412], [3.671, 1.141, 18.195], [9.169, 8.25, 16.329], [0.295, 3.661, 12.334], [5.504, 0.851, 19.932], [5.47, 2.822, 16.417], [8.759, 6.09, 19.671], [2.456, 6.294, 14.054], [6.194, 6.375, 15.543], [5.81, 1.983, 14.767], [7.071, 9.308, 16.186], [9.584, 0.69, 10.312], [1.603, 2.208, 16.363], [1.987, 7.553, 18.573], [7.102, 7.818, 14.776], [1.929, 6.116, 19.987], [0.197, 6.43, 18.227]]}, "structure_after_r2SCAN": {"cell_angstrom": [10.5, 10.5, 29.0], "elements": "Si O O O O Si O Si O O O O O O O O Si O O O O Si Si O Si Si Si Si O O O O O O O O O Si O O O Si Si O O O Si O Si Si Si Si O O Si O O O O O O O Si Si O O Si Si O Si O O O O O O O Hf O O O O O O Hf Hf Hf Hf Hf Hf Hf O O Hf Hf Hf Hf Hf Hf Hf Hf Hf Hf O O O O O Hf O O O Hf O O Hf O O O O O O O O O O O O O Hf O O Hf O O O O O Hf O O O O O O O O O Sc O O O Sc O O O Te Te Sc Sc Te O Te O O O", "tags": "0000011001100101111111111000100010000001101111100111010010010100111111102211121211121211122221211111122122122111212211122212221222112222111221121111111111111111111111", "positions_angstrom": [[9.438, 1.567, 7.2], [3.667, 6.087, 7.359], [10.252, 8.343, 5.579], [7.912, 2.169, 7.353], [0.241, 3.894, 8.481], [10.31, 7.734, 12.319], [9.689, 2.27, 11.127], [0.986, 3.529, 7.108], [6.335, 0.138, 7.114], [6.503, 5.617, 11.301], [5.426, 0.359, 11.151], [3.45, 8.221, 8.882], [4.907, 9.695, 5.222], [2.132, 1.662, 11.663], [9.073, 8.654, 8.079], [10.374, 4.513, 13.768], [8.98, 5.279, 13.476], [6.6, 2.845, 11.213], [0.122, 4.881, 10.859], [4.469, 2.37, 13.049], [3.101, 9.659, 11.595], [6.209, 7.016, 10.531], [9.048, 1.78, 14.599], [1.306, 7.103, 12.535], [9.816, 4.786, 9.49], [6.342, 1.71, 7.469], [2.511, 9.424, 8.292], [1.383, 8.343, 5.783], [10.205, 8.953, 13.414], [2.467, 2.821, 7.23], [5.47, 8.047, 7.163], [5.261, 2.635, 6.653], [8.292, 4.285, 12.432], [9.355, 0.16, 6.419], [1.267, 4.969, 6.433], [10.402, 2.577, 6.344], [9.43, 6.233, 8.819], [3.481, 10.419, 5.634], [10.253, 1.352, 8.594], [2.052, 10.475, 9.4], [5.391, 6.461, 9.255], [2.72, 5.62, 6.113], [3.373, 2.772, 11.992], [8.29, 4.215, 9.762], [5.971, 1.738, 9.013], [5.329, 8.15, 11.275], [1.379, 1.217, 14.994], [7.583, 8.795, 5.834], [6.082, 9.27, 6.299], [5.502, 1.879, 10.53], [4.728, 9.551, 11.886], [9.053, 7.669, 9.408], [2.229, 6.995, 5.349], [0.412, 10.392, 11.243], [9.071, 9.065, 6.49], [2.196, 9.582, 5.064], [0.692, 10.332, 15.56], [1.453, 8.596, 7.389], [3.56, 4.339, 5.446], [7.558, 7.748, 10.017], [3.37, 10.364, 7.274], [10.01, 8.061, 10.71], [4.518, 7.212, 8.172], [3.714, 2.834, 6.133], [8.776, 10.648, 14.869], [9.178, 6.686, 12.736], [9.962, 9.479, 14.941], [7.392, 4.241, 11.116], [0.142, 1.754, 13.933], [2.013, 10.675, 11.01], [4.103, 2.695, 10.524], [3.457, 1.497, 5.203], [0.188, 10.291, 21.394], [3.693, 2.518, 21.602], [2.821, 0.674, 14.578], [3.946, 9.468, 17.476], [0.196, 1.568, 17.922], [7.191, 1.045, 22.983], [5.732, 0.308, 15.475], [7.187, 10.291, 21.396], [1.869, 3.949, 19.751], [5.428, 3.937, 19.715], [2.004, 1.171, 19.589], [5.439, 7.452, 23.414], [7.183, 5.218, 19.327], [3.691, 1.044, 22.982], [8.873, 2.61, 18.026], [7.167, 10.603, 19.266], [3.738, 5.325, 19.292], [1.939, 8.882, 21.879], [8.94, 3.636, 21.898], [8.938, 5.01, 23.368], [1.941, 2.195, 23.418], [8.997, 7.995, 18.005], [5.44, 8.882, 21.878], [0.166, 10.672, 19.355], [2.005, 2.63, 18.124], [4.022, 9.709, 15.294], [5.368, 7.967, 18.008], [5.433, 2.731, 17.85], [3.757, 10.613, 19.215], [7.189, 6.302, 22.993], [3.689, 6.302, 22.992], [5.594, 6.455, 19.386], [8.939, 7.451, 23.414], [5.438, 10.256, 23.346], [5.397, 8.119, 15.913], [1.937, 5.01, 23.367], [5.441, 3.634, 21.899], [5.412, 9.167, 19.688], [7.21, 9.214, 17.681], [2.112, 9.098, 19.627], [0.189, 6.301, 22.992], [3.706, 6.814, 17.855], [3.688, 5.042, 21.413], [0.19, 1.045, 22.982], [9.012, 3.899, 19.737], [7.262, 3.965, 17.829], [7.166, 6.703, 17.156], [0.188, 5.043, 21.412], [5.439, 5.01, 23.367], [7.19, 5.044, 21.412], [0.142, 9.214, 18.016], [0.19, 2.52, 21.603], [8.942, 10.254, 23.347], [1.938, 7.451, 23.412], [8.246, 5.38, 14.911], [3.69, 7.766, 21.597], [0.189, 7.765, 21.595], [8.94, 8.881, 21.879], [3.619, 4.02, 17.844], [7.244, 1.44, 17.67], [1.942, 3.634, 21.898], [8.941, 2.194, 23.42], [7.189, 7.765, 21.596], [7.192, 2.52, 21.604], [9.285, 2.708, 15.905], [1.681, 5.741, 15.238], [0.124, 5.306, 19.298], [5.442, 2.194, 23.421], [1.941, 10.257, 23.347], [0.224, 4.091, 17.69], [8.831, 9.145, 19.731], [3.685, 10.29, 21.394], [2.453, 4.024, 12.37], [8.879, 1.203, 19.58], [7.747, 2.149, 13.799], [2.668, 8.211, 14.779], [0.422, 4.181, 15.71], [4.901, 9.484, 13.453], [3.66, 1.522, 17.699], [9.23, 8.46, 15.93], [0.553, 3.466, 12.135], [5.46, 1.213, 19.458], [5.499, 3.148, 15.943], [8.81, 6.443, 19.346], [2.598, 6.589, 13.881], [6.586, 6.384, 15.316], [5.835, 2.072, 14.445], [7.13, 9.402, 15.593], [9.489, 0.704, 10.274], [1.615, 2.549, 15.916], [1.831, 7.852, 18.029], [7.257, 7.792, 14.315], [1.871, 6.487, 19.469], [0.151, 6.722, 17.721]]}, "run_times": ["melt and quench of 2 cells with the learned potential PET-MAD, 64 runs (166 atoms): 2,055 to 4,814 s each on 4 vCPUs (AMD EPYC, Intel Xeon).", "r²SCAN relaxation, 128 runs (166 atoms): 116 to 928 s each on 16 vCPUs (AMD EPYC, Intel Xeon).", "HSE06 single point, 4 runs (166 atoms): 445 to 542 s each on 16 vCPUs (AMD EPYC)."]}